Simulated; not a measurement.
{"formula": "Li3P11", "space_group": "Cm", "property": "Bader charges", "method": {"name": "r²SCAN, with Bader's analysis of the density", "program": "our DFT code", "known_error": "In our tests on over 100 crystals, our DFT code's and VASP's mean charges of an element differed by 0.01 e in the median, and by about 0.3 e at most, in perchlorates, where our DFT code's match a calculation with all the electrons."}, "notes": ["Sites are numbered by element in the order of the structure's list, and are given only where an element's atoms differ by 0.05 e or more.", "A Bader charge is not an oxidation state: in a salt it's usually smaller, and in an alloy it also counts how the atoms share the space.", "Our own script averages the atoms' charges, and gives any maximum of the density on a bond between two like atoms of a non-metal or metalloid to those atoms.", "The remaining notes are on the crystal's structure and ground state.", "The gap in r²SCAN is typically 20 to 30% too narrow, by our tests."], "values": {"mean_charges_e": {"Li": 0.88, "P": -0.24}, "charges_of_unlike_sites_e": {"P1": -0.53, "P2": -0.45, "P3": -0.44, "P4": -0.2, "P5": -0.18, "P6": -0.04, "P7": -0.18}, "mean_basin_volumes_Å3": {"Li": 4.0, "P": 25.2}}, "structure": {"cell": {"a": 13.093, "b": 7.502, "c": 6.77, "beta": 119.1}, "sites": [["Li", "2a", 0, 0, 0], ["Li", "2a", 0.294, 0, 0.0249], ["Li", "2a", 0.5876, 0, 0.8131], ["P", "2a", 0.0853, 0, 0.7222], ["P", "2a", 0.4963, 0, 0.0639], ["P", "2a", 0.8104, 0, 0.0473], ["P", "4b", 0.0232, 0.245, 0.5309], ["P", "4b", 0.0839, 0.2707, 0.2735], ["P", "4b", 0.2674, 0.3493, 0.4995], ["P", "4b", 0.3363, 0.2762, 0.2709]], "relaxed_in": "r²SCAN", "starting_structure": "a calculated one from the Open Quantum Materials Database"}, "ground_state": {"method": "r²SCAN", "program": "our DFT code", "energy_above_hull_meV_per_atom": 0, "magnetic_order": "none"}, "run_times": {"this_property": ["Our DFT code, r²SCAN single point with Bader charges (14 atoms, 144 k-points): 15 s on 16 vCPUs (Intel Xeon)."]}}